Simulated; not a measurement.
{"formula": "Ti5Ta2Nb", "space_group": "Fmm2", "property": "Bader charges", "method": {"name": "r²SCAN, with Bader's analysis of the density", "program": "our DFT code", "known_error": "In our tests on over 100 crystals, our DFT code's and VASP's mean charges of an element differed by 0.01 e in the median, and by about 0.3 e at most, in perchlorates, where our DFT code's match a calculation with all the electrons."}, "notes": ["Sites are numbered by element in the order of the structure's list, and are given only where an element's atoms differ by 0.05 e or more.", "A Bader charge is not an oxidation state: in a salt it's usually smaller, and in an alloy it also counts how the atoms share the space.", "Our own script averages the atoms' charges, and gives any maximum of the density on a bond between two like atoms of a non-metal or metalloid to those atoms.", "Electrons between the atoms, as in an electride, count as an atom's unless the density has a maximum there.", "The values leave out spin–orbit coupling."], "values": {"mean_charges_e": {"Ti": 0.72, "Ta": -1.38, "Nb": -0.85}, "charges_of_unlike_sites_e": {"Ti1": 0.62, "Ti2": 0.75, "Ti3": 0.75}, "mean_basin_volumes_Å3": {"Ti": 13.0, "Ta": 25.9, "Nb": 23.0}}, "structure": {"cell": {"a": 6.732, "b": 8.787, "c": 9.471}, "sites": [["Ti", "4a", 0, 0, 0], ["Ti", "8b", 0.25, 0.25, 0.0481], ["Ti", "8d", 0.248, 0, 0.2556], ["Ta", "8c", 0, 0.2494, 0.7981], ["Nb", "4a", 0, 0, 0.507]], "relaxed_in": "r²SCAN", "starting_structure": "a calculated one from the Alexandria database"}, "ground_state": {"method": "r²SCAN", "program": "our DFT code", "energy_above_hull_meV_per_atom": 99, "magnetic_order": "none"}, "run_times": {"this_property": ["Our DFT code, r²SCAN single point with Bader charges (8 atoms, 9×9×9 k-mesh): 59 s on 4 vCPUs (AMD EPYC)."]}}